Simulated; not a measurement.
{"formula": "Zr12In3Ga", "space_group": "P4/mmm", "property": "orbital make-up of the electronic states", "method": {"name": "r²SCAN, with Löwdin's projections of the states", "program": "our DFT code", "known_error": "In our tests on 61 crystals, our DFT code and VASP agreed within 0.05 eV on a centre and 1 point on a share nine times in ten, but another choice of orbitals often changes a share by 10 to 60% of itself, and typically moves a centre by 0.1 eV, or by 0.3 for an early metal's d and 0.7 for a metal's p."}, "notes": ["Our DFT code projects the states on free atoms' orbitals, made orthogonal by Löwdin's method, and our own script averages over energy, so counts and shares are approximate.", "A shell's centre is the mean energy of the middle 80% of its filled states, over all its element's atoms, and its marks are the means around their 10% and 90% points. Its count includes its share of the bonds, so a formally empty shell has one too.", "Energies are from the Fermi level, and states are counted down to −17 eV. A shell may have gaps between its marks, so its centre is a mean and needn't be a level. Weight in a distant band can pull a mark far out, and the centre too.", "Densities of states are of both spins, and are converged to about 5%, except beside narrow peaks and in dips. Those at the Fermi level are averaged over about 0.1 eV, so beside a steep edge they take in its tail.", "The rest of the states lies in shells that aren't named, such as most elements' outer s, or in no orbital, as between the atoms. Most metals' empty p shells aren't projected on, so their neighbours' counts and shares take in part of that weight.", "These states are calculated without spin–orbit coupling, which would split In 5p."], "structure": {"cell": {"a": 4.44, "c": 17.712}, "sites": [["Zr", "1a", 0, 0, 0], ["Zr", "1b", 0, 0, 0.5], ["Zr", "2g", 0, 0, 0.2538], ["Zr", "4i", 0, 0.5, 0.1267], ["Zr", "4i", 0, 0.5, 0.3808], ["In", "1c", 0.5, 0.5, 0], ["In", "2h", 0.5, 0.5, 0.2534], ["Ga", "1d", 0.5, 0.5, 0.5]], "relaxed_in": "r²SCAN", "starting_structure": "a calculated one from the Alexandria database"}, "values": {"filled_shells": {"Zr 4d": {"electrons_per_atom": 3.1, "centre_eV": -1.44, "lower_mark_eV": -3.6, "upper_mark_eV": -0.3}, "In 5s": {"electrons_per_atom": 1.1, "centre_eV": -6.31, "lower_mark_eV": -7.1, "upper_mark_eV": -4.7}, "In 5p": {"electrons_per_atom": 2.5, "centre_eV": -2.33, "lower_mark_eV": -3.8, "upper_mark_eV": -1.1}, "Ga 4s": {"electrons_per_atom": 1.1, "centre_eV": -6.74, "lower_mark_eV": -7.4, "upper_mark_eV": -5.2}, "Ga 4p": {"electrons_per_atom": 2.5, "centre_eV": -2.33, "lower_mark_eV": -3.7, "upper_mark_eV": -1.0}}, "states_at_the_fermi_level_per_eV_per_atom": 0.7, "mean_states_per_eV_per_atom_in_ranges_from_the_fermi_level": {"−1.5 to 0 eV": 0.94, "−0.3 to 0 eV": 0.9, "0 to 0.3 eV": 0.62, "0 to 1.5 eV": 0.86}, "shares_at_the_fermi_level_percent": {"Zr 4d": 83, "In 5p": 5, "Ga 4p": 2, "the rest": 10}, "states_at_the_fermi_level_per_eV_per_atom_of_its_element": {"Zr 4d": 0.77, "In 5s": 0.013, "In 5p": 0.2, "Ga 4s": 0.015, "Ga 4p": 0.2}}, "ground_state": {"method": "r²SCAN", "program": "our DFT code", "energy_above_hull_meV_per_atom": 14, "magnetic_order": "none"}, "notes_on_the_results": {"notes": ["Within 1.5 eV of the Fermi level the density of states, per eV and atom and averaged over about 0.1 eV, is highest (1.73) at +0.60 eV. It stays above half of that from +0.28 to +0.93 eV. Within 1.5 eV of the Fermi level it is lowest (0.19) at +1.40 eV."]}, "run_times": {"this_property": ["Our DFT code, r²SCAN single point with density of states (16 atoms, 192 k-points, 900-point k-mesh for the density of states): 30 s on 16 vCPUs (AMD EPYC)."]}}